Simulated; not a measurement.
{"fragment": "CH2CCH2", "formula": "C3H4", "face": "η₂-CuAl(001)", "about": "Part of a network of reactions for the thermal atomic layer deposition of CuAl on itself. The slab was cut from the crystal at rev-vdW-DF2's lattice (a = 12.064, b = 4.085, c = 6.914 Å), and is 11.3 Å thick, with its lowest 70% of atoms held and Al and Cu outermost. That cell is monoclinic, with β = 124.9°. In rev-vdW-DF2 it had the lowest surface energy of 43 endings of 6 low-index faces that aren't polar, each in its smallest cell, at chemical potentials midway between those of the film's equilibria with its two neighbouring solids. In rev-vdW-DF2's tests of this slab with Cl, CO and an adatom, a finer k-mesh than the energies' moved an energy of adsorption by up to 0.02 eV (1.6%), a wider cell (where the site was the same) by 0.01 eV (1.1%), and more held layers by 0.05 eV (3.6%), where the percentages are of those energies' mean size. The film is taken to be this form of the crystal, though it may grow in another, or be amorphous.", "method": "Plane-wave PAW DFT. rev-vdW-DF2 made the structures and vibrations, from starts that learned potentials proposed, and r²SCAN+rVV10, optB88-vdW and RPBE are single points on those structures. optB88-vdW is close kin to rev-vdW-DF2, so their agreement shows little, and RPBE has no dispersion, so it binds large fragments too weakly. A star marks what is adsorbed. Each fragment is alone in its cell on a clean face, where a film that grows is crowded and rough. Energies are electronic, with no zero-point energy unless they say so. The slab is Al60Cu55, with its lowest 80 atoms held, in a cell of 1.23 nm² by 27.5 Å, with a dipole correction. Its k-mesh is 2×2 shifted for structures and 3×3 shifted for energies, which are extrapolated from a Gaussian smearing of 0.2 eV. Each energy had a search for lower electronic states. rev-vdW-DF2's also tested for a magnet, and the other methods have spin only where it found one. Free molecules and solids were relaxed in rev-vdW-DF2 too, in cells and meshes of their own, and each method has one cutoff for them and the slab. Atoms count as bonded within 1.22 times the sum of their covalent radii plus 0.1 Å, and hollows of different stacking aren't told apart. Wavenumbers are with the slab held still, so by the reduced mass the stretch of a bond to one of its atoms is too low, by up to about half where that atom is much the lighter.", "search": "The learned potential PET-MAD relaxed 112 starts, which were made by docking it at random sites. It then tried 64 changes to the lowest. Another learned potential relaxed 144 more starts. DFT relaxed 2 of the proposed structures.", "known_errors": ["Against 9 binding energies of H, O and small molecules on Ru, Rh and Ir, derived from measurements, the mean absolute error was 0.33 eV (29% of the mean size) in rev-vdW-DF2, 0.49 (43%) in r²SCAN+rVV10, 0.33 (29%) in optB88-vdW and 0.29 (25%) in RPBE. In rev-vdW-DF2, all of them were too strong. RPBE's error is mostly that of NH₃ and two alkanes, which it binds too weakly or not at all. In rev-vdW-DF2, 7 differences between them of over 0.2 eV (0.61 on average) were 25% off, and 100% had the right sign. So rev-vdW-DF2 missed our pass mark (0.2 eV and 25%, with differences under 50% off and 85% right in sign). Trends between faces are barely tested. No measured case had a halogen, a precursor or a large ligand, or was on Mo or a compound.", "A random 75 early fragments were searched again, about three times as hard and from another seed. In rev-vdW-DF2 that found a state over 0.1 eV lower (3% of a mean formation energy) in 6 of them, by at most 0.8 eV. The larger ones among them had had about 50 to 65 starts on PET-MAD, where later ones have 112."], "first_starts_that_became_something_else_on_PET-MAD": {"cyclo[CCH2CH2]*": 3}, "adsorption_energy_eV": {"reaction": "CH2CCH2(g) → CH2CCH2*", "rev-vdW-DF2": -2.38, "r²SCAN+rVV10": -2.46, "optB88-vdW": -2.48, "RPBE": -1.61, "range": "0.87 eV, 39% of their mean size (0.10 eV without RPBE)", "signs": "agree"}, "formation_energy_eV": {"reaction": "3 CH4(g) → CH2CCH2* + 4 H2(g)", "rev-vdW-DF2": 2.32, "r²SCAN+rVV10": 2.74, "optB88-vdW": 2.16, "RPBE": 3.24, "range": "1.08 eV, 41% of their mean size (0.58 eV without RPBE)", "signs": "agree"}, "desorption": {"about": "Whole, by detailed balance with an ideal gas, assuming that every collision sticks with no barrier, on 15 sites a nm². It may react sooner. The adsorbate's atoms vibrate harmonically on a rigid slab, with imaginary modes and those under 50 cm⁻¹ raised to that, which understates the entropy of what is loosely bound.", "°C": [200, 300, 400], "rev-vdW-DF2_zero_point_change_on_adsorbing_eV": 0.07, "free_energy_of_adsorption_at_10_Pa_eV": {"rev-vdW-DF2": [-1.03, -0.76, -0.48], "r²SCAN+rVV10": [-1.11, -0.83, -0.56], "optB88-vdW": [-1.13, -0.85, -0.58], "RPBE": [-0.25, 0.02, 0.29]}, "log10_rate_constant_per_s": {"rev-vdW-DF2": [-6.9, -2.6, 0.4], "r²SCAN+rVV10": [-7.7, -3.3, -0.2], "optB88-vdW": [-7.9, -3.4, -0.3], "RPBE": [1.4, 4.3, 6.2], "range": [9.3, 7.7, 6.5], "range_without_RPBE": [1.0, 0.8, 0.7]}}, "in_rev-vdW-DF2": {"bonded": "C to 1 Al (×3)", "bonds_to_the_slab_Å": {"C1–Al(s)": [2.15], "C4–Al(s)": [2.04], "C5–Al(s)": [2.15]}, "own_bonds_Å": {"C1–H2": 1.1, "C1–H3": 1.1, "C1–C4": 1.42, "C4–C5": 1.42, "C5–H6": 1.1, "C5–H7": 1.1}, "bader_charge_e": -1.51, "bader_charges_e": {"C1": -0.5, "H2": 0.01, "H3": 0.02, "C4": -0.57, "C5": -0.5, "H6": 0.01, "H7": 0.02}, "work_function_eV": {"clean": 4.09, "with_it": 4.08}, "largest_move_of_a_slab_atom_Å": 0.42, "wavenumbers_cm-1": "145 215 243 300 315 447 532 652 730 790 908 981 1002 1189 1277 1417 1419 2937 2940 3005 3008", "poses_and_their_eV_above_it_on_the_structures_mesh": [["C to 1 Al (×3)", 0.0], ["C to 1 Al (×2)", 0.62]], "structure_Å": "C1 0.00 0.00 2.07; H2 -0.39 -0.63 2.88; H3 -0.39 1.03 2.10; C4 1.37 -0.13 1.70; C5 2.15 -1.27 2.06; H6 1.78 -1.91 2.88; H7 3.23 -1.11 2.10; Al(s) -1.05 -0.49 0.25; Al(s) 2.06 1.04 0.17; Al(s) 2.22 -2.42 0.25"}, "run_times": ["a search for a fragment's poses with the learned potential PET-MAD (122 atoms): 774 s on 16 vCPUs (AMD EPYC).", "relaxations with a learned potential, and not DFT (122 atoms): 16 s on one shared H100.", "rev-vdW-DF2 relaxation of a slab, 3 runs (115 to 122 atoms): 109 to 122 s each on 16 vCPUs (AMD EPYC, Intel Xeon).", "rev-vdW-DF2 single point on a slab, with a search for lower electronic states, 3 runs (115 to 122 atoms): 61 to 696 s each on 16 vCPUs (AMD EPYC, Intel Xeon).", "r²SCAN+rVV10 single point on a slab, with a search for lower electronic states, 2 runs (115 to 122 atoms): 171 to 306 s each on 16 vCPUs (AMD EPYC).", "optB88-vdW single point on a slab, with a search for lower electronic states, 2 runs (115 to 122 atoms): 83 to 266 s each on 16 vCPUs (Intel Xeon).", "RPBE single point on a slab, with a search for lower electronic states, 2 runs (115 to 122 atoms): 43 to 60 s each on 16 vCPUs (AMD EPYC).", "rev-vdW-DF2 force constants of an adsorbate by finite differences in the DFT code, 2 runs (122 atoms): 513 to 694 s each on 16 vCPUs (AMD EPYC)."]}